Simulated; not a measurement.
{"formula": "BaZnGa6", "space_group": "P4/mmm", "property": "orbital make-up of the electronic states", "method": {"name": "r²SCAN, with Löwdin's projections of the states", "program": "our DFT code", "known_error": "In our tests on 61 crystals, our DFT code and VASP agreed within 0.05 eV on a centre and 1 point on a share nine times in ten, but another choice of orbitals often changes a share by 10 to 60% of itself, and typically moves a centre by 0.1 eV, or by 0.3 for an early metal's d and 0.7 for a metal's p."}, "notes": ["Our DFT code projects the states on free atoms' orbitals, made orthogonal by Löwdin's method, and our own script averages over energy, so counts and shares are approximate.", "A shell's centre is the mean energy of the middle 80% of its filled states, over all its element's atoms, and its marks are the means around their 10% and 90% points. Its count includes its share of the bonds, so a formally empty shell has one too.", "In our tests against measurement (in arXiv:1505.05245 and arXiv:2007.11150), r²SCAN put the d states of Zn and Cd 1.6 to 3.2 eV too high.", "Energies are from the Fermi level, and states are counted down to −17 eV. A shell may have gaps between its marks, so its centre is a mean and needn't be a level. Weight in a distant band can pull a mark far out, and the centre too.", "Densities of states are of both spins, and are converged to about 5%, except beside narrow peaks and in dips. Those at the Fermi level are averaged over about 0.1 eV, so beside a steep edge they take in its tail.", "The rest of the states lies in shells that aren't named, such as most elements' outer s, or in no orbital, as between the atoms. Most metals' empty p shells aren't projected on, so their neighbours' counts and shares take in part of that weight.", "The empty d shell of Ba is projected on for the shares, and not for the counts.", "The d shell of Ba is wide enough to take in part of the neighbours' states, so its weight at the Fermi level can be too high.", "These states are calculated without spin–orbit coupling, which would split Ba 5p."], "values": {"filled_shells": {"Ba 5p": {"electrons_per_atom": 5.9, "centre_eV": -13.66, "lower_mark_eV": -13.8, "upper_mark_eV": -12.1}, "Zn 3d": {"electrons_per_atom": 9.9, "centre_eV": -7.86, "lower_mark_eV": -8.3, "upper_mark_eV": -7.5}, "Ga 4s": {"electrons_per_atom": 1.2, "centre_eV": -6.41, "lower_mark_eV": -9.6, "upper_mark_eV": -2.4}, "Ga 4p": {"electrons_per_atom": 2.3, "centre_eV": -3.43, "lower_mark_eV": -8.7, "upper_mark_eV": -0.8}}, "states_at_the_fermi_level_per_eV_per_atom": 0.25, "mean_states_per_eV_per_atom_in_ranges_from_the_fermi_level": {"−1.5 to 0 eV": 0.34, "−0.3 to 0 eV": 0.3, "0 to 0.3 eV": 0.2, "0 to 1.5 eV": 0.3}, "shares_at_the_fermi_level_percent": {"Ga 4p": 67, "Ga 4s": 15, "Ba 5d": 11, "the rest": 7}, "states_at_the_fermi_level_per_eV_per_atom_of_its_element": {"Ba 5d": 0.23, "Zn 3d": 0.01, "Ga 4s": 0.05, "Ga 4p": 0.23}}, "structure": {"cell": {"a": 4.592, "c": 7.808}, "sites": [["Ba", "1a", 0, 0, 0], ["Zn", "1b", 0, 0, 0.5], ["Ga", "2h", 0.5, 0.5, 0.165], ["Ga", "4i", 0, 0.5, 0.3321]], "relaxed_in": "r²SCAN", "starting_structure": "a calculated one from the Alexandria database"}, "ground_state": {"method": "r²SCAN", "program": "our DFT code", "energy_above_hull_meV_per_atom": 0, "magnetic_order": "none"}, "notes_on_the_results": {"notes": ["Within 1.5 eV of the Fermi level the density of states, per eV and atom and averaged over about 0.1 eV, is highest (0.58) at −1.35 eV. Within 1.5 eV of the Fermi level it is lowest (0.19) at −0.55 eV."]}, "run_times": {"this_property": ["Our DFT code, r²SCAN single point with density of states, 2 runs (8 atoms, 320 k-points, 1,764-point k-mesh for the density of states): 13 s each on 16 vCPUs (AMD EPYC).", "Of these, the runs added for the analysis of the shells (methods run: r²SCAN) used 3.5 vCPU-minutes.", "Of these, the runs added for the analysis of the Fermi level (methods run: r²SCAN) used 3.5 vCPU-minutes.", "A calculation may also rest on runs that weren't added for it."]}}